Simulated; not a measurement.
{"formula": "Fe", "space_group": "P6/mmm", "property": "relaxed structure and formation energy", "method": {"name": "r²SCAN", "program": "dft", "known_error": "On elements in our tests, it missed measured volumes by 1.5% on average. Its competing phases and elements may have used any of our builds. Put on one zero, their energies agreed within 0.13 meV per atom in nine of ten, but about one magnetic run in fifty ended in another state."}, "notes": ["A learned potential took the relaxation's first steps, and DFT finished it. No distortion of lower symmetry was looked for, except any that an order of spins or orbitals brings, so the crystal may be unstable against one.", "The hull is built from a list of measured and predicted phases of these elements, in the same method. Most of those were relaxed by a learned potential and then loosely by DFT, which in a few left the potential's cell as it was.", "In our tests the cohesive energies of 22 transition metals missed by 0.4 eV per atom on average, and a compound carries its elements' errors in proportion.", "The states at the Fermi level are averaged over about 0.1 eV.", "A label such as Fe1 counts that element's sites, in the structure's order.", "r²SCAN can give a metal moments that are too large, or that the real one lacks, and can choose the wrong order."], "values": {"formation_energy_eV_per_atom": 0.144, "energy_above_hull_meV_per_atom": 144, "cohesive_energy_eV_per_atom": 4.52, "band_gap_eV": 0.0, "states_at_fermi_level_per_eV_per_atom": 0.66, "unenhanced_sommerfeld_coefficient_mJ_per_K2_per_mol_of_atoms": 1.55, "density_g_per_cm3": 7.55, "volume_Å3_per_atom": 12.28, "magnetic_order": "ferromagnetic", "kind_of_order_is_decided_in_this_method": true, "net_moment_μB_per_formula_unit": 2.81, "dimensions_of_bonding": 3, "is_polar": false, "nearest_neighbours_Å": {"Fe–Fe": 2.4}, "neighbours": {"Fe1": "14 Fe (2 at 2.40 and 12 at 2.71 Å, the nearest two 180° apart)", "Fe2": "11 Fe (2 at 2.40, 3 at 2.43 and 6 at 2.71 Å)"}}, "measured": ["Measured on Fe (Im-3m): Sommerfeld coefficient 4.98 mJ/(K²·mol of atoms) (low temperature, low-temperature heat capacity).", "Measured on Fe (bcc, Im-3m): Sommerfeld coefficient 5 mJ/(K²·mol of atoms).", "Measured on Fe (Im-3m): Sommerfeld coefficient 4.99 mJ/(K²·mol of atoms) (low-temperature calorimetry).", "Measured on Fe (phase not stated): band gap 0 eV (a metal, no gap).", "Measured on Fe (Im-3m): band gap 0 eV (a metal, no gap).", "Measured on Fe (bcc, Im-3m): cohesive energy 4.28 eV per atom (extrapolated to 0 K).", "Measured on Fe (Im-3m): cohesive energy 406 kJ/mol (heat of atomization).", "Measured on Fe (Im-3m): cohesive energy 4.2 eV per atom (sublimation energy).", "Measured on Fe (cubic): density 7.86 g/cm³ (293 K).", "Measured on Fe (α (bcc), Im-3m): density 7.86 g/cm³.", "Measured on Fe (cubic): density 7.87 g/cm³.", "Measured on Fe (bcc α): saturation moment per atom 2.2 μB.", "Measured on Fe (bcc, Im-3m): saturation moment per atom 2.2 μB.", "Measured on Fe (Im-3m): saturation moment per atom 2.221 μB.", "Measured on Fe (Im-3m): volume 11.70 Å³/atom (8 K, diffraction).", "Measured on Fe (Im-3m): volume 11.64 Å³/atom (10 K, diffraction)."], "structure": {"cell": {"a": 4.209, "c": 2.4}, "sites": [["Fe", "1a", 0, 0, 0], ["Fe", "2d", "1/3", "2/3", 0.5]], "relaxed_in": "r²SCAN", "before_relaxation": {"source": "a calculated one from the Alexandria database", "space_group": "P6/mmm", "cell": {"a": 3.972, "c": 2.401}, "sites": [["Fe", "1a", 0, 0, 0], ["Fe", "2d", "1/3", "2/3", 0.5]]}}, "notes_on_the_results": {"notes": ["The formation energy is relative to ferromagnetic bcc Fe.", "Another structure of this formula, a measured one (COD 9006587) in space group Im-3m, lies 144 meV per atom below the crystal. That structure has a formation energy of 0.000 eV per atom and 11.8 Å³ per atom, and is listed with 1 atom in its primitive cell. On its own mesh of k-points, that structure's gap is zero in r²SCAN."]}, "run_times": {"relaxation_and_ground_state": ["The learned potential PET-OMat, first guess at the structure, which DFT may not use (3 atoms): 10 s on 4 vCPUs (Intel Xeon).", "r²SCAN single point, 15 runs: from 7 s (3 atoms, 1,215 k-points, light settings) to 31 s (6 atoms, 1,000 k-points, spin-polarised, light settings) on 4 vCPUs (Intel Xeon), summing to 3.5 min.", "r²SCAN single point, 2 runs (12 atoms, spin-polarised): 10 s (540 k-points, light settings) and 22 s (600 k-points) on 16 vCPUs (Intel Xeon).", "r²SCAN relaxation, 2 runs (3 atoms, spin-polarised): 9 s (1,215 k-points, 5 steps) and 21 s (1,600 k-points, 7 steps) on 4 vCPUs (Intel Xeon).", "r²SCAN relaxation, 4 runs (spin-polarised): from 10 s (6 atoms, 504 k-points, 6 steps) to 45 s (12 atoms, 264 k-points, 12 steps) on 16 vCPUs (Intel Xeon), summing to 86 s.", "r²SCAN single point with band energies (3 atoms, 6,912 k-points, bands at 438 k-points, spin-polarised): 31 s on 4 vCPUs (Intel Xeon).", "Together these used 50 vCPU-minutes."]}}